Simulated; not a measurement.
{"molecule": "SnOCl2", "what": "The cross section and rate for the ionisation of dichlorooxotin by electrons, with its polarisability, in the gas", "formula": "Cl2OSn", "about": "Each species is calculated as one molecule in vacuum, in its lowest form found. Molecules are chosen to fill series, and some have never been made.", "series": ["The ions of MOCl2, in the gas", "The ions of Sn(O)X2, in the gas", "The ions of SnOClₙ, in the gas"], "method": {"structure": "The lowest form found of the neutral, a singlet, from starts that the learned potential OrbMol-v2 proposed. It was relaxed in ωB97X-D3(BJ), in PySCF.", "cross_section": "The binary-encounter-Bethe (BEB) model of Kim and Rudd (Phys. Rev. A 50, 3954), a formula with no fitted constant, on the binding and kinetic energies of Hartree–Fock orbitals from PySCF 2.15.1. Those are in def2-TZVP. The level with the largest share (96%) of the orbital that ωB97X-D3(BJ)'s ion lacks is moved to ωB97M-V's vertical ionisation energy, as is any that lies above that, and the others keep Hartree–Fock's energies, which are often too deep. The rates depend strongly on those levels, so they're rougher than the peak. It's the total over all the ions that a collision gives, but leaves out excitation followed by autoionisation. Orbitals of like energies are listed together. Atoms beyond Ne have that basis uncontracted, and SBKJC core potentials, after Huo and Kim (Chem. Phys. Lett. 319, 576). Ionisation from those cores is left out.", "on_G₀W₀'s_levels": "The same sum, on ωB97X-D3(BJ)'s orbitals in that basis, with their binding energies from PySCF's G₀W₀ (density-fitted, by analytic continuation), and with no level moved. Each estimates a band of the photoelectron spectrum, without spin–orbit coupling, though beyond about 20 eV a real band often breaks up into satellites. Levels that DFT puts deeper than 40 eV only keep DFT's energies, and are marked so. A level's make-up is Löwdin's, in the free atoms' orbitals.", "dipole_and_polarisability": "ωB97M-V without its VV10 term, in PySCF, with all electrons in x2c-TZVPPall and diffuse functions. The polarisability is the electronic part alone, from the dipole in small static fields."}, "checks_against_measurements": ["On 13 measured peak cross sections of main-group molecules (etchants, CO2 and halides of Si, Ga, Ge and Sn), BEB on Hartree–Fock's levels is off by a mean of 1.54 Å² (20.6%), and it misses the limits that were set beforehand (20% in values, 50% in their differences, and 85% of those with the right sign). Its mean signed error is -9.8%, and its largest is 3.71 Å². Its differences between related molecules are 38% off, and 10 of the 11 that are clearly not zero have the right sign. On those 13, BEB on G₀W₀'s levels is off by 22.7%, and misses the limits too. On 7 more (alcohols, oxides of nitrogen and C2H2), which are too few to judge, the two are off by 12.5% and 20.6%, or 16.1% and 19.5% with a rough value for SiMe4.", "The rates, and the cross sections away from the peak, aren't checked.", "On 240 measured photoelectron bands up to 20 eV, of 50 small closed-shell molecules with no metal (matched in order), G₀W₀ is off by a mean of 0.24 eV (1.6%) and at most 1.0 eV, which passes the limit of 3% that was set beforehand. On 58 measured first bands of closed shells, many with heavy atoms, G₀W₀ is off by a mean of 0.15 eV (1.3%) and at most 0.5 eV, which passes the limit of 3% that was set beforehand. Radicals' aren't checked.", "On 16 measured polarisabilities (of hydrides, halides, three metallocenes and OsO4), ωB97M-V is off by a mean of 0.31 Å³ (3.6%), which passes the limit of 6% that was set beforehand, as do its trends. It had no case like this one, so this counts as unchecked."], "vertical_ionisation_energy_eV": {"ωB97M-V": 10.24, "PBE0-D3(BJ)": 10.18, "r²SCAN-D4": 10.26, "B2GP-PLYP-D3(BJ)": 10.49, "CCSD(T)": 10.5}, "Hartree–Fock_orbitals_[binding_eV,kinetic_eV,electrons]": [[12.1, 51.4, 2], [12.3, 55.2, 2, "moved to the ionisation energy"], [12.7, 42.0, 2], [13.4, 24.3, 2], [13.7, 23.0, 2], [14.3, 21.8, 2], [14.4, 24.7, 2], [15.2, 23.2, 2], [18.1, 19.9, 2], [30.5, 14.8, 4], [32.9, 73.0, 2], [558.9, 794.8, 2]], "BEB_cross_section_Å²": {"12 eV": 0.156, "15 eV": 1.03, "20 eV": 3.6, "30 eV": 7.09, "50 eV": 9.97, "70 eV": 10.6, "100 eV": 10.3, "200 eV": 8.13, "500 eV": 4.74, "1000 eV": 2.86}, "its_peak": {"eV": 74, "Å²": 10.6}, "BEB_rate_coefficient_for_Maxwellian_electrons_m³_per_s": {"kT = 2 eV": {"value": 1.6e-16, "with_the_methods'_highest_and_lowest_ionisation_energies": [1.5e-16, 1.6e-16]}, "kT = 3 eV": {"value": 1.6e-15, "with_the_methods'_highest_and_lowest_ionisation_energies": [1.5e-15, 1.6e-15]}, "kT = 5 eV": {"value": 1.2e-14, "with_the_methods'_highest_and_lowest_ionisation_energies": [1.2e-14, 1.2e-14]}, "kT = 10 eV": {"value": 6.9e-14, "with_the_methods'_highest_and_lowest_ionisation_energies": [6.9e-14, 7e-14]}}, "on_G₀W₀'s_levels": {"G₀W₀_levels_[binding_eV,kinetic_eV,electrons,make-up]": [[10.7, 53.9, 4, "86% O 2p"], [12.1, 43.1, 2, "50% O 2p, 41% Cl 3p"], [12.7, 24.5, 2, "99% Cl 3p"], [12.9, 23.2, 2, "99% Cl 3p"], [13.5, 21.5, 2, "83% Cl 3p"], [13.5, 27.0, 2, "75% Cl 3p"], [14.4, 22.5, 2, "80% Cl 3p"], [17.0, 20.6, 2, "50% Cl 3p, 28% Sn 5s"], [25.8, 14.9, 2, "89% Cl 3s"], [26.2, 19.8, 2, "76% Cl 3s"], [27.4, 68.2, 2, "75% O 2s"], [522.6, 794.0, 2, "100% O 1s", "DFT's"]], "BEB_cross_section_Å²": {"12 eV": 0.206, "15 eV": 1.54, "20 eV": 4.42, "30 eV": 8.21, "50 eV": 11.2, "70 eV": 11.8, "100 eV": 11.4, "200 eV": 8.89, "500 eV": 5.15, "1000 eV": 3.1}, "its_peak": {"eV": 71, "Å²": 11.8}, "BEB_rate_coefficient_for_Maxwellian_electrons_m³_per_s": {"kT = 2 eV": 2.1e-16, "kT = 3 eV": 2.1e-15, "kT = 5 eV": 1.5e-14, "kT = 10 eV": 8.1e-14}, "agreement": "Its first level, at 10.63 eV, is 4% above ωB97M-V's vertical ionisation energy. Its peak is 11% above that on Hartree–Fock's levels, and its rate at kT = 3 eV is 29% above theirs."}, "in_ωB97M-V": {"dipole_moment_D": 2.57, "mean_polarisability_Å³": 10.3}, "atoms_in_ωB97X-D3(BJ)_Å": "Sn 0.000 0.000 0.000; O 0.519 -1.101 -1.336; Cl -0.120 2.278 -0.012; Cl -0.689 -0.551 2.104", "run_times": ["ωB97X-D3(BJ) relaxations of a neutral species, with its vibrations, and its single points in four functionals and with spin–orbit coupling, and its ions at that structure, its Hartree–Fock orbitals and its dipole in small fields, in PySCF (4 atoms): 308 s on 4 vCPUs (AMD EPYC).", "ωB97X-D3(BJ) single points of a neutral and its cation, with the neutral's Hartree–Fock orbitals and G0W0 levels, in PySCF (4 atoms): 50 s on 4 vCPUs (Intel Xeon)."]}